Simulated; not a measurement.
{"formula": "LaTiIr", "space_group": "P4/nmm", "property": "optical response and colour of a metal", "method": {"name": "r²SCAN", "program": "dft", "known_error": "In our tests on 21 metals, its reflectance near 633 nm missed the measured one by 4 percentage points in the median, but by 19 to 28 in copper, TiN and AuAl₂, and in an earlier test by 38 in VN."}, "notes": ["The spectrum is that of independent particles, without local fields or spin–orbit coupling. The free electrons' damping isn't calculated, but taken as 0.1 eV. The transitions between bands are smeared by 0.1 eV, and their lifetimes, which would smooth peaks and dips, are left out.", "A reflectance is a flat surface's at normal incidence, and the colour is that of its mirror reflection in daylight. They and ε are means over polarisations. The film is free-standing and has that mean ε, and the sunlight is AM1.5G. The sphere is far smaller than the wavelength, and a value for a range is a mean over photon energy. The dip is the lowest clear local minimum from 390 to 750 nm, and its place is only rough.", "r²SCAN misplaces the f levels of La, so the transitions from or to them are unreliable.", "The lowest plasmon is taken as the first energy at which ε₁ rises through zero with an ε₂ under 2, or under 5 if that zero is sharp. The strongest peak of energy loss can lie far higher. Over 8 eV ε₁ often grazes zero, so the plasmon can be many eV wide, and another zero could have counted. Its energy hasn't been tested against measurement."], "structure": {"origin_choice": 2, "cell": {"a": 4.482, "c": 6.667}, "sites": [["La", "2c", 0.25, 0.25, 0.3661], ["Ti", "2a", 0.75, 0.25, 0], ["Ir", "2c", 0.25, 0.25, 0.8108]], "relaxed_in": "r²SCAN", "starting_structure": "a calculated one from the Alexandria database"}, "values": {"unscreened_plasma_energy_of_free_electrons_eV": 4.33, "least_unscreened_plasma_energy_over_polarisations_eV": 4.1, "polarisation_of_plasmon_and_onset": "along c", "lowest_plasmon_eV": 11.97, "interband_onset_eV": null, "reflectance_percent": {"450 nm": 47, "550 nm": 43, "633 nm": 48, "650 nm": 49}, "permittivity_at_633_nm": {"ε1": 3.1, "ε2": 14}, "dip_in_reflectance": {"wavelength_nm": 550, "reflectance_percent": 43}, "interband_ε2": {"0.5 eV": 46, "0.75 eV": 21, "1 eV": 21, "1.25 eV": 24, "1.5 eV": 23, "2 eV": 14, "3 eV": 17, "5 eV": 9.8}, "colour_CIELAB": {"L*": 73, "a*": 1, "b*": -2, "C*": 3}, "sunlight_absorbed_by_an_opaque_piece_percent": 46, "daylight_through_a_10_nm_film_percent": 28, "width_of_hyperbolic_range_eV": 0.0, "absorption_of_a_small_sphere_in_water_um2_per_um3": {"400 to 700 nm": 14, "700 to 1350 nm": 6.0}, "mean_interband_ε2_from_800_to_2500_nm": 24}, "ground_state": {"method": "r²SCAN", "program": "dft", "energy_above_hull_meV_per_atom": 15, "magnetic_order": "none"}, "notes_on_the_results": {"notes": ["The free electrons' plasma energy is 4.33 eV (4.1 across c and 4.8 along c). The plasmon is given for light polarised along c, where the crystal conducts best. That polarisation's ε₁ first rises through zero at 2.08 eV, but with an ε₂ of 10 that is too damped to count as a plasmon. The lowest zero that is sharp, or has little loss, is the plasmon at 11.97 eV.", "Up to 8 eV, the mean ε₂ of the transitions between bands has local peaks of 24 at 1.3 eV and 19 at 2.5 eV. For light polarised along c, the ε₂ of the transitions between bands is already over 1 at 0.3 eV, the lowest energy that is looked at, so no onset is given. A clear window, in which it stays under 1 just above the plasmon, is looked for only where the plasmon lies under 5 eV.", "At 633 nm, by axis, ε is 6.6 + 16i across c and −3.9 + 11i along c. Depending on the polarisation, it reflects 45% across c and 53% along c, a contrast of 7 points by the unrounded values.", "Between 0.5 and 5 eV, a small sphere of it in water absorbs with its most prominent peak at 2.04 eV, where its cross-section for each volume is 13 μm² per μm³ and ε is −1.3 + 10i for the polarisation that absorbs most. By 5 eV that cross-section has risen further, to 51. The sphere's plasmon needs ε₁ near −3.5 and a small ε₂.", "From 0.93 eV to 2.08 eV, ε₁ is negative for one polarisation and positive for another, and that is the widest of several such stretches. But to count as hyperbolic it has to be larger in size than ε₂ in both, and no such range is 0.05 eV wide. Within that stretch it comes nearest at 1.94 eV, where ε is 6.4 + 16i across c and −4.5 + 11i along c."]}, "run_times": {"this_property": ["r²SCAN single point with independent-particle optics (6 atoms, 490 k-points, 245-point k-mesh for the optics, 125 bands, k·p interpolation between the k-points): 62 s on 4 vCPUs (AMD EPYC)."]}}